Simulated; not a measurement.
{"formula": "HfCuGa2", "space_group": "Cmcm", "property": "plasma frequency and Fermi velocity", "method": {"name": "r²SCAN", "program": "The DFT code and BoltzTraP2 26.3.1", "known_error": "In our tests on 28 metals, its plasma frequencies missed the measured ones by 13% in the median and were mostly too high, most of all in the magnets Fe and FeSn, at 1.7 and 2.6 times the measured."}, "notes": ["BoltzTraP2 interpolated the bands from 1876 irreducible k-points. The sums over the Fermi surface are at 300 K, without spin–orbit coupling. The plasma frequency is Drude's, unscreened. All electrons are taken to have one mean free path λ, which isn't calculated. Correlations that make electrons heavier are left out."], "values": {"plasma_frequency_eV": 3.85, "rms_fermi_velocity_1e5_m_per_s": 4.59, "resistivity_times_mean_free_path_1e-16_ohm_m2": 16.3, "lowest_plasma_frequency_eV": 3.61, "highest_plasma_frequency_eV": 3.99, "resistivity_times_mean_free_path_along_best_axis_1e-16_ohm_m2": 15.5, "resistivity_times_mean_free_path_along_worst_axis_1e-16_ohm_m2": 17.0}, "structure": {"cell": {"a": 3.978, "b": 9.896, "c": 6.358}, "sites": [["Hf", "4c", 0, 0.0733, 0.25], ["Cu", "4c", 0, 0.7879, 0.25], ["Ga", "8f", 0, 0.3752, 0.0519]], "relaxed_in": "r²SCAN", "starting_structure": "a calculated one from the Alexandria database"}, "ground_state": {"method": "r²SCAN", "program": "dft", "energy_above_hull_meV_per_atom": 48, "magnetic_order": "none"}, "notes_on_the_results": {"notes": ["The plasma frequency is 3.99 eV along b, 3.94 along a and 3.61 along c, with a root mean square of 3.85. On their own k-mesh, these sums have 0.42 states per eV and atom at the Fermi level.", "The resistivity times λ is 15.5 × 10⁻¹⁶ Ω m² along a, 16.5 along b and 17.0 along c, with a harmonic mean of 16.3.", "The remaining notes are on the crystal's structure and ground state.", "Another structure of this formula, one from OQMD in space group P4/mmm, lies 39 meV per atom below the crystal."]}, "run_times": {"this_property": ["r²SCAN single point with band energies (8 atoms, 360 k-points, bands at 120 k-points): 30 s on 4 vCPUs (Intel Xeon).", "r²SCAN single point with band energies, 6 runs (8 atoms, 360 k-points): from 8 s (bands at 308 k-points) to 30 s (bands at 1,876 k-points) on 16 vCPUs, summing to 1.7 min.", "BoltzTraP2, band interpolation and Boltzmann transport, 4 runs (8 atoms, 5 bands): from 5 s (308 irreducible k-points) to 19 s (1,876 irreducible k-points) on 4 vCPUs (Intel Xeon), summing to 36 s.", "Together these used 32 vCPU-minutes."]}}